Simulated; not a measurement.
{"formula": "K3CeSc2S6", "space_group": "C2/m", "property": "relaxed structure and formation energy", "method": {"name": "r²SCAN", "program": "dft", "known_error": "On compounds other than oxides and halides in our tests, it missed measured formation enthalpies by 0.06 eV per atom and volumes by 1.6% on average. Its competing phases and elements may have used any of our builds. Put on one zero, their energies agreed within 0.13 meV per atom in nine of ten, but about one magnetic run in fifty ended in another state."}, "notes": ["A learned potential took the relaxation's first steps, and DFT finished it. No distortion of lower symmetry was looked for, except any that an order of spins or orbitals brings, so the crystal may be unstable against one.", "The hull is built from a list of measured and predicted phases of these elements, in the same method. Most of those were relaxed by a learned potential and then loosely by DFT, which in a few left the potential's cell as it was.", "In our tests the cohesive energies of 22 transition metals missed by 0.4 eV per atom on average, and a compound carries its elements' errors in proportion.", "A label such as K1 counts that element's sites, in the structure's order.", "The formation energy is relative to bcc K, fcc Ce, hcp Sc (ferromagnetic in r²SCAN, unlike the real metal; the moments lower that metal by about 40 meV per Sc atom) and orthorhombic S₈.", "Our list of phases has no other structure of this formula, so none was compared.", "r²SCAN leaves the 4f electron of trivalent Ce at the Fermi level, which can make an insulator a metal. A partly filled 4f shell has several states in r²SCAN, and a calculation can end in one that is up to 0.1 eV per atom above the lowest.", "Beside the open 4f shell of trivalent Ce, Eu or Yb, the gap in r²SCAN usually opens at the 4f levels, and was 4 to 8 times too narrow in our tests on five oxides.", "r²SCAN can choose the wrong magnetic order, or give one to a crystal that really has none.", "The moment on Ce is the spin alone, without the orbital moment, which opposes the spin and is usually larger."], "caution": "Some of these results are doubtful; see the notes after them.", "structure": {"cell": {"a": 6.873, "b": 11.908, "c": 7.64, "beta": 107.55}, "sites": [["K", "2a", 0, 0, 0], ["K", "4g", 0, 0.337, 0], ["Ce", "2d", 0, 0.5, 0.5], ["Sc", "4h", 0, 0.1672, 0.5], ["S", "4i", 0.2103, 0, 0.6968], ["S", "8j", 0.244, 0.3223, 0.6977]], "relaxed_in": "r²SCAN", "before_relaxation": {"source": "a calculated one from the Alexandria database", "space_group": "C2/m", "cell": {"a": 6.873, "b": 11.907, "c": 7.68, "beta": 107.42}, "sites": [["K", "2a", 0, 0, 0], ["K", "4g", 0, 0.3356, 0], ["Ce", "2d", 0, 0.5, 0.5], ["Sc", "4h", 0, 0.1669, 0.5], ["S", "4i", 0.2131, 0, 0.6959], ["S", "8j", 0.2418, 0.3238, 0.6962]]}}, "values": {"formation_energy_eV_per_atom": -2.052, "energy_above_hull_meV_per_atom": 23, "cohesive_energy_eV_per_atom": 4.74, "band_gap_eV": 0.51, "gap_is_direct": true, "least_direct_gap_eV": 0.51, "density_g_per_cm3": 3.01, "volume_Å3_per_atom": 24.84, "magnetic_order": "ferromagnetic", "kind_of_order_is_decided_in_this_method": false, "net_moment_μB_per_formula_unit": 1.0, "dimensions_of_bonding": 3, "is_polar": false, "nearest_neighbours_Å": {"Sc–S": 2.64, "Ce–S": 2.83, "K–S": 3.08}, "neighbours": {"K1": "6 S (2 at 3.08 and 4 at 3.23 Å) [KS₆ octahedron, angles 75 to 105°]", "K2": "6 S (2 at 3.09, 2 at 3.21 and 2 at 3.24 Å) [KS₆ octahedron, angles 75 to 106°]", "Ce": "6 S (2 at 2.83 and 4 at 2.84 Å) [CeS₆ octahedron, angles 83 to 97°]", "Sc": "6 S (4 at 2.64 and 2 at 2.65 Å) [ScS₆ octahedron, angles 82 to 93°]", "S1": "2 Sc at 2.65 Å, 1 Ce at 2.83 Å and 3 K (1 at 3.08 and 2 at 3.21 Å)", "S2": "2 Sc at 2.64 Å, 1 Ce at 2.84 Å and 3 K (1 at 3.09, 1 at 3.23 and 1 at 3.24 Å)"}, "shortest_distances_of_other_pairs_Å": {"K–K": 3.88, "Sc–Sc": 3.96, "Ce–Sc": 3.96}, "lowest_mixture_of_other_formulas": [{"formula": "KScS2", "space_group": "R-3m", "share_of_atoms": 0.667, "formation_energy_eV_per_atom": -2.033}, {"formula": "KCeS2", "space_group": "R-3m", "share_of_atoms": 0.333, "formation_energy_eV_per_atom": -2.158, "structure_is_from": "the Materials Project"}], "energy_above_that_mixture_meV_per_atom": 23}, "notes_on_the_results": {"notes": ["The lowest orders that were compared lie within 1 meV per magnetic atom of each other, so in this method the crystal would order only below about 10 K, if at all, unless other pairs of spins couple more strongly.", "Through its 6 S, Ce shares edges with 6 Sc. Through its 6 S, Sc shares edges with 3 Ce and 3 Sc. That count leaves out K.", "The magnetic order is undecided, since the lowest states are too close to rank with confidence.", "The band gap is direct, at the zone-boundary point k = (0, 1, 0). Both edges of the gap belong to the majority spin. The valence bands are as high at Γ, to within 0.01 eV. Here k is in the reciprocal axes of the conventional cell."]}, "run_times": {"relaxation_and_ground_state": ["The learned potential PET-MAD, first guess at the structure, which DFT may not use (12 atoms): 15 s on 4 vCPUs (Intel Xeon).", "r²SCAN single point (12 atoms, 40 k-points, spin-polarised): 36 s on 4 vCPUs (Intel Xeon).", "r²SCAN single point, 11 runs (spin-polarised): from 6 s (12 atoms, 80 k-points, light settings) to 31 s (12 atoms, 160 k-points) on 16 vCPUs, summing to 3.1 min.", "r²SCAN relaxation (12 atoms, 80 k-points, spin-polarised, 5 steps): 76 s on 16 vCPUs (Intel Xeon).", "r²SCAN single point (12 atoms, 80 k-points, light settings): 8 s on 4 vCPUs (Intel Xeon).", "r²SCAN single point, 2 runs (24 atoms, 40 k-points, spin-polarised, light settings): 12 to 30 s each on 16 vCPUs.", "r²SCAN single point with band energies, 2 runs (12 atoms, 160 k-points, spin-polarised): 21 s (bands at 150 k-points) and 32 s (bands at 18 k-points) on 16 vCPUs.", "Together these used 99 vCPU-minutes."]}}